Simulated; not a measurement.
{"formula": "Pd7Cu3", "space_group": "C2/m", "property": "optical response and colour of a metal", "method": {"name": "r²SCAN", "program": "dft", "known_error": "In our tests on 21 metals, its reflectance near 633 nm missed the measured one by 4 percentage points in the median, but by 19 to 28 in copper, TiN and AuAl₂, and in an earlier test by 38 in VN."}, "notes": ["The spectrum is that of independent particles, without local fields or spin–orbit coupling. The free electrons' damping isn't calculated, but taken as 0.1 eV. The transitions between bands are smeared by 0.1 eV, and their lifetimes, which would smooth peaks and dips, are left out.", "A reflectance is a flat surface's at normal incidence, and the colour is that of its mirror reflection in daylight. They and ε are means over polarisations. The film is free-standing and has that mean ε, and the sunlight is AM1.5G. The sphere is far smaller than the wavelength, and a value for a range is a mean over photon energy.", "r²SCAN puts the filled d bands of Cu too high, so any transitions from them begin too low, in a true metal by some tenths of an eV.", "The lowest plasmon is taken as the first energy at which ε₁ rises through zero with an ε₂ under 2, or under 5 if that zero is sharp."], "values": {"unscreened_plasma_energy_of_free_electrons_eV": 5.11, "least_unscreened_plasma_energy_over_polarisations_eV": 4.53, "polarisation_of_plasmon_and_onset": "in the direction in which the crystal conducts best", "lowest_plasmon_eV": null, "interband_onset_eV": null, "reflectance_percent": {"450 nm": 62, "550 nm": 66, "633 nm": 69, "650 nm": 70}, "permittivity_at_633_nm": {"ε1": -13, "ε2": 18}, "interband_ε2": {"0.5 eV": 96, "0.75 eV": 58, "1 eV": 40, "1.25 eV": 31, "1.5 eV": 25, "2 eV": 17, "3 eV": 10, "5 eV": 5.6}, "plasmonic_quality_−ε1/ε2_at_633_nm": 0.73, "colour_CIELAB": {"L*": 85, "a*": 1, "b*": 4, "C*": 4}, "sunlight_absorbed_by_an_opaque_piece_percent": 28, "daylight_through_a_10_nm_film_percent": 25, "width_of_hyperbolic_range_eV": 0.0, "absorption_of_a_small_sphere_in_water_um2_per_um3": {"400 to 700 nm": 17, "700 to 1350 nm": 3.5}, "mean_interband_ε2_from_800_to_2500_nm": 46}, "structure": {"cell": {"a": 13.875, "b": 3.81, "c": 5.402, "beta": 101.85}, "sites": [["Pd", "2a", 0, 0, 0], ["Pd", "4i", 0.2013, 0, 0.6082], ["Pd", "4i", 0.3962, 0, 0.1937], ["Pd", "4i", 0.4013, 0, 0.6959], ["Cu", "2c", 0, 0, 0.5], ["Cu", "4i", 0.2003, 0, 0.1005]], "relaxed_in": "r²SCAN", "starting_structure": "a calculated one from the Alexandria database"}, "ground_state": {"method": "r²SCAN", "program": "dft", "energy_above_hull_meV_per_atom": 9, "magnetic_order": "none"}, "notes_on_the_results": {"notes": ["The free electrons' plasma energy is 5.11 eV (5.5 at 10° from c, 5.3 along b and 4.5 nearly perpendicular to the bc plane). The plasmon is given for light polarised in the direction in which the crystal conducts best. That polarisation's ε₁ first rises through zero at 7.59 eV, but with an ε₂ of 2.0 that is too damped to count as a plasmon. With such a loss a zero counts only if its width is under a fifth of its energy, and this one's width is 3.32 eV. That polarisation has no plasmon up to 24 eV.", "For light polarised in the direction in which the crystal conducts best, the ε₂ of the transitions between bands is already over 1 at 0.3 eV, the lowest energy that is looked at, so no onset is given.", "At 633 nm, depending on the polarisation, the reflectance runs from 68 to 71%, a contrast of 3 points.", "The absorption of a small sphere of it in water has no strong, clear peak between 0.5 and 5 eV, but rises to 88 μm² per μm³ by 5 eV. The sphere's plasmon needs ε₁ near −3.5 and a small ε₂."]}, "run_times": {"this_property": ["r²SCAN single point with independent-particle optics (10 atoms, 450 k-points, 172 bands, k·p interpolation between the k-points): 74 s on 16 vCPUs (AMD EPYC)."]}}